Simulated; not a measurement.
{"formula": "ZnS", "space_group": "P6_3mc", "property": "core-level shift in X-ray photoemission", "of": {"line": "S 2p", "reference": "2H-TaS₂, in space group 194"}, "method": {"name": "r²SCAN without spin–orbit coupling, with a core electron taken out of one atom in a supercell of 144 atoms, and the valence electrons relaxed (ΔSCF). Our own script subtracts the reference crystal's result", "program": "VASP 6.6.1, with our DFT code and pydefect 0.10.1 for a charged supercell's images", "known_error": "In our tests on 31 lines of mostly covalent crystals with a gap and no oxygen or halogen, it missed the measured shifts by 0.3 eV on average, usually too high, and by about 0.9 in diamond, AlN and ZnS, while in ionic oxides most shifts were about 1 eV too high."}, "notes": ["The hole leaves the supercell charged. The screening part includes a correction of +0.18 eV for its periodic images, with the electrons' permittivity of 5.4 that our DFT code gives in r²SCAN.", "Counted from the valence band's top, as the known error's measurements of such crystals are too, a shift tells as much of that top as of the atom's charge. Counted from the Fermi level, as most spectra are, the line would lie higher by up to that top's real distance from the conduction band. The top is r²SCAN's, whose error differs between kinds of state, so a small shift between two crystals with unlike tops may be the functional's.", "The sites of S are numbered as the structure lists them, and a value without a site is the mean over its atoms.", "A positive shift is a higher binding energy than the reference's. The initial-state part is from the level's depth in the ground state, and the screening part is positive where the hole is screened less well than in the reference. Satellites, vibrations and surfaces are left out.", "The level's depth is from the crystal's own cell, and the screening part from two runs of the supercell with the same settings, with the hole and without. There the hole's atom is a species of its own, and the others may have softer PAW files.", "The reference was calculated at its measured structure.", "The remaining notes are on the crystal's structure and ground state.", "The gap in r²SCAN is typically 20 to 30% too narrow, by our tests."], "structure": {"cell": {"a": 3.81, "c": 24.913}, "sites": [["Zn", "2a", 0, 0, 0], ["Zn", "2b", "1/3", "2/3", 0.1249], ["Zn", "2b", "1/3", "2/3", 0.3751], ["Zn", "2b", "1/3", "2/3", 0.75], ["S", "2a", 0, 0, 0.0937], ["S", "2b", "1/3", "2/3", 0.2186], ["S", "2b", "1/3", "2/3", 0.4688], ["S", "2b", "1/3", "2/3", 0.8438]], "relaxed_in": "r²SCAN", "starting_structure": "a measured one from the Crystallography Open Database"}, "values": {"binding_energy_from_the_valence_band_top_eV": 161.03, "binding_energy_shift_eV": 0.22, "initial_state_part_eV": -0.59, "screening_part_eV": 0.8, "binding_energy_from_the_valence_band_top_by_site_eV": {"S1": 161.03, "S2": 161.03, "S3": 161.03, "S4": 161.01}, "binding_energy_shift_by_site_eV": {"S1": 0.22, "S2": 0.22, "S3": 0.22, "S4": 0.2}, "initial_state_part_by_site_eV": {"S1": -0.58, "S2": -0.58, "S3": -0.58, "S4": -0.6}, "screening_part_by_site_eV": {"S1": 0.8, "S2": 0.8, "S3": 0.8, "S4": 0.8}, "counted_from": "the valence band's top", "reference_counted_from": "the Fermi level"}, "ground_state": {"method": "r²SCAN", "program": "our DFT code", "energy_above_hull_meV_per_atom": 0, "magnetic_order": "none"}, "run_times": {"this_property": ["Our DFT code, r²SCAN DFPT permittivity and Born charges with their ground state (16 atoms, 128 k-points, further k-points of its own for the field's response): 30 s on 16 vCPUs (AMD EPYC).", "pydefect, image-charge correction: 2 s on 4 vCPUs (Intel Xeon).", "Its runs, timed or not, include those on its reference."]}}